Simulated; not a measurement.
{"formula": "La2Ag2O2TeSe", "space_group": "P4mm", "property": "point defect", "of": {"defect": "Sr on Ag's site"}, "method": {"name": "r²SCAN supercell at one k-point, searched from several starting structures in PBEsol, corrected for its size, and set against HSE06's band edges", "program": "VASP 6.6.1, with our DFT code for the band edges and the permittivity, and pydefect 0.10.1 for the correction"}, "notes": ["Charges from +1 to −1 were calculated, in a supercell of 64 atoms whose images lie 11.8 Å apart. There, at one mean-value k-point, away from Γ, VASP relaxed eleven defect structures with PBEsol, and then, with r²SCAN, the best at each charge that the defect held. A relaxation stops, often at its first step in the second functional, once it is predicted to gain under 4 meV more in the first or 8 meV in the second, and that gain is counted. One that runs out of steps may have up to 50 meV left. The size correction (after Kumagai and Oba) uses a static permittivity of 17 to 23 by axis.", "O₂ is taken as no richer than at 1000 K and 1 bar, and all else is at 0 K.", "This Sr has its usual valence at a charge of +1, so at −1 the last electrons may be trapped on the host's atoms beside it. Only the nearest neighbours are listed, so longer bonds may be left out.", "The remaining notes are on the crystal's structure and ground state.", "r²SCAN puts Cu's and Ag's filled d levels too high, so such a compound's gap is typically 0.6 to 1.1 eV too narrow, and can close.", "With spin–orbit coupling a gap in r²SCAN is usually too narrow, so it needn't be nearer the real one than the gap without."], "caution": "Some of these results are doubtful; see the notes after them.", "values": {"host_band_gap_eV": 2.05, "stable_charges": [1, -1], "further_charges_may_be_stable": true, "transition_levels": [{"charges": "+1/-1", "above_valence_band_eV": 1.82, "below_conduction_band_eV": 0.23}], "formation_energy_with_fermi_level_at_valence_band_top_eV": {"+1": 1.57, "-1": 5.21}, "formation_energy_with_fermi_level_in_mid_gap_eV": 2.59, "growth_for_these_energies": {"favours_the_defect": "most", "chemical_potentials_from_elements_at_0_K_eV": {"Sr": -3.96, "Ag": 0.0}, "in_equilibrium_with": ["elemental Ag", "solid LaAgOSe from OQMD", "solid SrSe from the Materials Project", "solid La₂O₂Se from the Materials Project"]}}, "structure": {"cell": {"a": 4.183, "c": 9.701}, "sites": [["Ag", "2c", 0.5, 0, 0], ["La", "1a", 0, 0, 0.3555], ["La", "1b", 0.5, 0.5, 0.5995], ["O", "2c", 0.5, 0, 0.4788], ["Te", "1a", 0, 0, 0.7943], ["Se", "1b", 0.5, 0.5, 0.1888]], "relaxed_in": "r²SCAN", "starting_structure": "a calculated one from the Open Quantum Materials Database"}, "ground_state": {"method": "r²SCAN", "program": "our DFT code", "energy_above_hull_meV_per_atom": 3, "magnetic_order": "none"}, "notes_on_the_results": {"notes": ["Aligned by the mean electrostatic potential, HSE06's valence-band top lies 0.32 eV below r²SCAN's, and its conduction-band bottom 0.10 eV above r²SCAN's, whose gap is 1.62 eV with the supercell's settings. These values leave out spin–orbit coupling, which narrows the ground state's gap by 0.19 eV. Unless it is said below, a deep level stays put while those edges move, so its depth changes by that edge's shift.", "The level (+1/−1) is where those two charges cross, but the charge 0 may be stable between them, since the search for a trapped electron found only one that has at most a quarter of its orbital on any one atom, and whose depth this method can't give. Such a carrier can still be a small polaron that one atom shares with its neighbours. By r²SCAN or r²SCAN+rVV10, with the self-interaction taken out, most that we examined had over two thirds of their orbital on seven atoms. The charge of −1 may not be stable at all, since the state at a charge of 0 may lie lower.", "At a charge of +1, it has 2 Se at 2.86 Å, 2 Te at 3.03 Å and 4 Ag at 3.15 Å, where Ag had 2 Se at 2.78 Å, 2 Te at 2.89 Å and 4 Ag at 2.96 Å. At a charge of −1, it has 2 Se at 2.96 Å, 2 Te at 3.04 to 3.12 Å and 5 Ag at 3.08 to 3.25 Å, where Ag had 2 Se at 2.78 Å, 2 Te at 2.89 Å and 4 Ag at 2.96 Å, and lies 0.3 Å off the site, and one Ag atom has moved 0.8 Å towards the defect's site.", "These energies put the crystal 3 meV per atom above its competing phases of other formulas, which is within the functional's error, so it is taken as level with them, which narrows the chemical potentials' range or fixes them.", "These further numbers aren't settled. A state at a charge of 0 isn't counted, since a carrier might trap itself more deeply. If it is counted, then by r²SCAN's own states, at +1, 0 and −1, the metastable (+1/0) lies 0.22 eV below the conduction-band bottom. At a charge of 0 the search for a trapped electron found one that is bound by 0.38 eV, but only 18% of it lies on its leading atom. The distortion that traps the electron costs 0.56 eV, so that its light would peak at 1.11 eV."], "on_the_method": {"known_error": "Twenty donors' levels were 0.15 eV from measured ones on average, but the seven deeper than 0.1 eV were 0.4 off and the worst 1.4; formation energies were 0.5 eV off for Schottky and Frenkel pairs, nearly all in halides, and a like calculation of neutral oxygen vacancies was 0.8 eV off."}}, "run_times": {"this_property": ["Our DFT code, r²SCAN single point (8 atoms, 64 k-points): 11 s on 4 vCPUs (AMD EPYC).", "Our DFT code, HSE06 single point with band energies (8 atoms, 64 k-points, bands at 1 k-point): 46 s on 16 vCPUs (AMD EPYC).", "Our DFT code, r²SCAN single point with band energies (8 atoms, 147 k-points, bands at 4 k-points): 12 s on 4 vCPUs (AMD EPYC).", "Our DFT code, r²SCAN DFPT Γ-point phonons, permittivity and Born charges with their ground state (8 atoms, 100 k-points, further k-points of its own for the field's response): 39 s on 16 vCPUs (AMD EPYC).", "pydefect, finite-size charge corrections, 16 runs: 2 to 3 s each on 4 vCPUs (AMD EPYC), summing to 37 s.", "Its runs, timed or not, include those on the perfect crystal, and any on an element, but not those behind its hull of competing phases."]}}